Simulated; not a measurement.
{"formula": "CrGeON", "space_group": "P4/mmm", "property": "altermagnetism and spin splitting", "method": {"name": "r²SCAN", "program": "dft", "known_error": "Its classing of a given order agreed with a second analysis for all 137 antiferromagnets in our tests, so it is as sure as the calculated order and structure."}, "notes": ["The remaining notes are on the crystal's structure and ground state.", "r²SCAN can give a metal moments that are too large, or that the real one lacks, and can choose the wrong order."], "caution": "The crystal's structure or ground state is in some doubt; see the notes after the results.", "structure": {"cell": {"a": 3.144, "c": 4.319}, "sites": [["Cr", "1a", 0, 0, 0], ["Ge", "1d", 0.5, 0.5, 0.5], ["O", "1c", 0.5, 0.5, 0], ["N", "1b", 0, 0, 0.5]], "relaxed_in": "r²SCAN", "starting_structure": "a calculated one from the Open Quantum Materials Database"}, "values": {"is_altermagnet": false, "largest_spin_moment_within_a_sphere_μB": 3.09}, "ground_state": {"method": "r²SCAN", "program": "dft", "energy_above_hull_meV_per_atom": 745, "magnetic_order": "antiferromagnetic"}, "notes_on_the_results": {"notes": ["In the calculated order, spins are opposed in all of the Cr–Cr pairs at 3.14 Å and in all at 4.32 Å. The real crystal's pattern can be another.", "It isn't an altermagnet, since a translation takes one spin's atoms to the other's, which makes the two spins' bands the same at every k-point. None of the orders that were searched is one.", "The remaining notes are on the crystal's structure and ground state.", "The crystal's relaxation moved far from the starting structure."]}}